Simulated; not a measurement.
{"formula": "La6RhP2S3", "space_group": "C2/m", "property": "Bader charges", "method": {"name": "r²SCAN+rVV10, with Bader's analysis of the density", "program": "our DFT code", "known_error": "In our tests on over 100 crystals, our DFT code's and VASP's mean charges of an element differed by 0.01 e in the median, and by about 0.3 e at most, in perchlorates, where our DFT code's match a calculation with all the electrons."}, "notes": ["Sites are numbered by element in the order of the structure's list, and are given only where an element's atoms differ by 0.05 e or more.", "A Bader charge is not an oxidation state: in a salt it's usually smaller, and in an alloy it also counts how the atoms share the space.", "Our own script averages the atoms' charges, and gives any maximum of the density on a bond between two like atoms of a non-metal or metalloid to those atoms.", "Electrons between the atoms, as in an electride, count as an atom's unless the density has a maximum there."], "structure": {"cell": {"a": 18.284, "b": 4.187, "c": 8.483, "beta": 103.28}, "sites": [["La", "4i", 0.1624, 0, 0.0858], ["La", "4i", 0.1685, 0, 0.5815], ["La", "4i", 0.4993, 0, 0.7543], ["Rh", "2a", 0, 0, 0], ["P", "4i", 0.3341, 0, 0.6651], ["S", "2c", 0, 0, 0.5], ["S", "4i", 0.3311, 0, 0.1658]], "relaxed_in": "r²SCAN+rVV10", "starting_structure": "a calculated one from the Alexandria database"}, "values": {"mean_charges_e": {"La": 1.62, "Rh": -1.69, "P": -1.81, "S": -1.46}, "charges_of_unlike_sites_e": {"La1": 1.61, "La2": 1.65, "La3": 1.59}, "mean_basin_volumes_Å3": {"La": 22.4, "Rh": 31.3, "P": 31.2, "S": 29.3}}, "ground_state": {"method": "r²SCAN+rVV10", "program": "our DFT code", "energy_above_hull_meV_per_atom": 56, "magnetic_order": "none"}, "run_times": {"this_property": ["Our DFT code, r²SCAN+rVV10 single point with Bader charges (12 atoms, 288 k-points): 25 s on 16 vCPUs (Intel Xeon)."]}}